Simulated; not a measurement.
{"film": "amorphous In–Zn oxide (In:Zn = 1:3)", "defect": "one or two trapped holes", "series": "Trapped holes in amorphous In–Zn oxide (In:Zn = 1:3), from site to site", "method": "Plane-wave PAW DFT in our DFT code, at the one k-point (¼, ¼, ¼) and at the film's own fixed lattice. r²SCAN found the structures, with the middle of a smooth cutoff at 330 eV in the searches and then at 540 eV. HSE06, DD-PBE0 and HISS are single points at those structures, at 510 eV. DD-PBE0 has 1/ε∞ = 0.252 of exact exchange, by the film's calculated ε∞, and HISS is a double range-separated hybrid. An even number of electrons was relaxed without spin, and then tested for a lower magnetic state in r²SCAN, but not in the hybrids. \"HSE06, relaxed\" is no single point, but has each structure converged again in HSE06. At each charge DFT relaxed starting structures about the site. Where a first round of those gave a form of the wanted sort, with an even number of electrons, a learned potential proposed more. The lowest form of that sort was taken, which needn't be the lowest in the cell. Where hops were searched, it then settled, step by step, into any lower minimum that it reaches with its charge kept, either over less than 0.2 eV or, if that minimum is no hop away, by a way no higher than its lowest hop. The film wasn't annealed about it. No atom comes or goes, and charge 0 is the perfect film. At +2 two O are bonded, as a peroxide. The first starts lay within about 3.5 Å of the chosen O, and were followed wherever they relaxed to. At +1 one hole is trapped, within 4.2 Å of the chosen O, and may lie on other atoms. A single hole counts as trapped if two atoms have at least 0.45 of its spin in r²SCAN, by Hirshfeld's moments. r²SCAN tends to spread a hole, and to distort the film too little about it. It may find none where a hybrid would, and the hybrids' single points may bind one too weakly. That, or a missed form, would make the correlation energy U too low. So a hole was also relaxed in HSE06 directly, with the metals pushed back from one O near the defect, and the spin set there. It began from r²SCAN's lowest minimum, or from the form with no hole, and r²SCAN's starts may include its result. In \"HSE06, relaxed\", levels and comparisons between sites take the lower of the two forms, unless that hole went over 4.2 Å away. Where it's over 0.1 eV the lower, those comparisons leave out the other methods' values that involve this charge, as a film's means always do. They leave out those values in every method where HSE06's hole didn't stay at the defect, and r²SCAN's lies over 0.2 eV above one that spread or went elsewhere. A formation energy has the Fermi level at the same method's conduction edge and has Kumagai and Oba's correction for a charge's images. A level (q/q′) is the Fermi level at which those charges' lowest forms tie. Unless they say otherwise, levels are counted from the same method's conduction edge in the perfect cell, with its atoms at rest, so a positive one is in the band. The valence edge is that cell's highest filled level, and a level under it means that the holes would rather be in the band. Two charges' forms may lie at different places, and what is calculated from both then includes the energy of that move. The edges are from a 2×2×2 mesh through Γ. Electrons that spread over more than a quarter of the atoms are the band's, and give no value. Atoms' charges and spins, lengths and harmonic wavenumbers are r²SCAN's, the last with all but the defect's own atoms held. A free energy adds the ideal gases, those atoms' modes and an O₂'s spin states, less the chosen O's three modes for each O of the film that those atoms include or replace, and no other change in the film's vibrations or edges. To see whether the glass itself had relaxed, each of r²SCAN's forms was undone and relaxed, which can miss a gain. A form one hop away wasn't, and may include one. It's the end of a hop that was recorded, and others may end lower. In, Ga and Zn count as bonded to O, F or N within 2.65, 2.35 and 2.5 Å, and to Cl within 0.35 more. Two anions are bonded within 2.1 Å, or 2.3 with Cl. A metal's count of O leaves out an added O₂. Its bond to O is broken or made if it passes that length by 0.15 Å on both sides. Coordinates are in Å from the middle of the defect's anions, or from the O that has most of a lone hole, as are a form's distances to the chosen site and to other forms. The film's change leaves out any atom that is added or taken out, with its bonds.", "film's_making": "The film is modelled by 7 cubic, periodic and stoichiometric cells of 153 atoms, with no surface and no hydrogen of their own. A learned potential cooled each from a melt, at 30 K/ps from 1,900 to 700 K, at no pressure. Most compositions were cooled more slowly, but those like this one then tend to crystallise. 3 more of this film's cells were dropped for beginning to crystallise. r²SCAN relaxed the cells to zero pressure, though a cube keeps a shear stress of about 1 GPa, and aged them: it put a vacancy (neutral, and +2) or a proton at each O, or a hydride beside each metal atom, relaxed, undid that and relaxed again, and kept any form that was over 0.04 eV lower with no O–O or metal–metal bond. A wider search can still find lower ones. A sputtered or ALD film isn't made so, and its structure may differ.", "known_errors": "At 30 sites of ten such defects in three compositions, r²SCAN's search was repeated with up to twice the starts and other random shakes. Of their 55 forms, 51 kept their energy within 0.05 eV. The other four differed by 0.3 to 0.5 eV (20 to 35% of r²SCAN's mean gap), two each way, so a search can miss a lower form. In cells four times as large, relaxed again in r²SCAN at the lower cutoff and with no new search, 55 formation energies moved by 0.13 eV, and 39 levels by 0.12 (root mean squares; both about 9% of that gap). Those of charged added O, of two holes and of two trapped electrons moved by up to 0.5. One lone hole spread further there. At the same structures, 16 r²SCAN levels differed in VASP by 0.04 eV, and 47 formation energies by 0.08 (root mean squares; 3 and 6% of that gap). From each method's conduction edge, 27 two-electron levels of added O, and of N, F or Cl in an O's place, lay on average 0.60 eV higher in r²SCAN than in the RPA with G₀W₀'s edge, and 0.42 higher in HSE06 (20 and 14% of G₀W₀'s gap). DD-PBE0's and HISS's differed from the RPA's by 2 and 4% of it (root mean squares).", "lab_check": "No energy or level of this defect in an amorphous film was compared with a measurement, so those and their trends with composition are unchecked. We found no sound measured energy of a peroxide of In, Ga or Zn. In crystals, the enthalpies of making Li₂O₂, SrO₂ and BaO₂ from their metals' oxides and O₂ were compared with measured ones, at 298 K and with r²SCAN's harmonic modes. HSE06's were too high by 0.29 eV for each added O (a root mean square; 49% of their size), which misses our bar of 0.2 eV, DD-PBE0's by 49%, HISS's by 41% and r²SCAN's by 27%. HSE06's changes between metals were off by 17% of the measured changes, within our bar of 50%. In crystalline β-Ga₂O₃ a spin resonance is put down to a hole that traps itself on one O, though that is disputed. r²SCAN's search found none there, which is a miss. HSE06's direct relaxation was added after that, and so doesn't count, but traps one, with its level 0.14 eV (3% of the gap) over the valence edge. HSE06's gap of amorphous InGaZnO₄ is 21% under measured ones, and DD-PBE0's and HISS's are 8 to 9% over.", "cell": {"atoms": "In18 Zn54 O81", "side_Å": 12.42, "film's_density_g/cm³": 6.03}, "site": "cell 7, site 120, an O that was chosen for having the largest share of its cell's highest filled level in r²SCAN", "that_O_in_the_perfect_film": {"its_metals_(and_how_many_O_each_has)": "Zn at 1.93 Å (4 O), Zn at 2.03 Å (5 O), In at 2.09 Å (5 O)", "Bader_charge_e": -1.26, "electron's_potential_energy_over_the_mean_at_O_eV": 0.62, "atoms_within_3.5_Å_of_it_xyz": "O 0.00 0.00 0.00; Zn -1.03 0.67 1.49; Zn 0.82 1.86 -0.14; In 1.71 -1.02 0.65; Zn -0.28 0.48 -2.59; Zn -0.87 -2.27 -1.05; O -2.33 -1.36 -0.28; O 2.38 1.03 0.87; O 1.13 1.75 -2.08; O -0.87 2.71 0.82; O 0.12 -1.51 -2.67; O 0.92 -1.90 2.44; O 0.17 1.05 3.09; O 2.81 -1.01 -1.32; O -1.86 -0.76 2.68; O 0.67 -3.31 -0.33; O -2.17 1.00 -2.44; In -3.35 0.40 -0.75"}, "cell's_gap_eV": {"r²SCAN": 0.84, "HSE06": 1.93, "DD-PBE0": 2.64, "HISS": 2.81, "HSE06, relaxed": 1.99}, "calculated_static_permittivity_in_the_correction": 13.3, "charges": [{"charge": "+2", "starting_structures": "51, of which 5 shared their charge with a band, or had no bond to hold it", "it_is": "a peroxide ion", "bonds": ["O–O at 1.498 Å"], "its_anions": [{"atom": "O", "its_metals_(and_how_many_O_each_has)": "Zn at 2.01 Å (4 O), Zn at 2.11 Å (4 O), In at 2.31 Å (5 O)", "Bader_charge_e": -0.74}, {"atom": "O", "its_metals_(and_how_many_O_each_has)": "Zn at 2.01 Å (4 O), In at 2.35 Å (6 O)", "Bader_charge_e": -0.7}], "from_the_chosen_site_Å": 1.27, "film's_change": {"furthest_move": "O by 0.71 Å", "move_over_0.5_Å": "4 O and 1 Zn", "bonds_broken": "3 Zn–O", "bonds_made": "1 In–O and 1 Zn–O"}, "atoms_within_3.5_Å_xyz": "O -0.58 -0.45 -0.18; O 0.58 0.45 0.18; Zn -0.18 1.50 1.72; Zn 0.31 -2.00 -1.10; Zn -1.35 -1.47 1.50; In -2.25 1.00 -0.85; In 2.66 -0.52 0.67; O -0.75 -0.18 2.80; Zn 0.82 1.02 -2.67; O -2.60 1.13 1.16; O 1.23 -0.96 -2.65; O 1.94 -2.38 -0.17; O -1.05 1.60 -2.48; Zn 1.79 2.66 -0.11; O 0.20 3.35 0.88", "its_own_atoms'_wavenumbers_cm⁻¹": [823, 456, 392, 352, 253, 233], "formation_energy_eV": {"r²SCAN": 1.23, "HSE06": 1.59, "DD-PBE0": 2.21, "HISS": 2.35, "HSE06, relaxed": 1.65}, "of_which_the_images'_correction_in_r²SCAN_eV": 0.37}, {"charge": "+1", "starting_structures": "11", "atoms_with_at_least_0.1_of_the_hole's_spin": [{"atom": "O", "its_metals_(and_how_many_O_each_has)": "Zn at 1.96 Å (4 O), Zn at 2.11 Å (5 O), In at 2.21 Å (6 O)", "Bader_charge_e": -1.01, "spin": 0.47}, {"atom": "O", "its_metals_(and_how_many_O_each_has)": "Zn at 1.91 Å (4 O), Zn at 1.97 Å (4 O), In at 2.13 Å (5 O), Zn at 2.29 Å (5 O)", "Bader_charge_e": -1.12, "spin": 0.29, "from_the_first_Å": 2.33}], "from_the_chosen_site_Å": 0.28, "film's_change": {"furthest_move": "Zn by 0.72 Å", "move_over_0.5_Å": "1 Zn and 1 O", "bonds_broken": "1 Zn–O", "bonds_made": "1 In–O and 1 Zn–O"}, "atoms_within_3.5_Å_xyz": "O 0.00 0.00 0.00; Zn -0.96 0.69 1.56; Zn 0.90 1.90 -0.18; In 1.82 -1.10 0.59; O -1.89 -1.32 -0.30; O 2.32 0.99 0.78; Zn -0.05 0.38 -2.71; Zn -0.58 -2.42 -1.14; O -0.67 2.69 0.82; O 1.30 1.67 -2.07; O 1.04 -2.97 -0.23; O 0.39 -1.59 -2.74; O 0.36 0.98 3.06; In -3.11 0.33 -0.88; O -1.62 -0.86 2.71; O -1.92 0.94 -2.54; O 1.23 -1.98 2.45; Zn -2.28 -2.17 1.43", "formation_energy_eV": {"r²SCAN": 0.64, "HSE06": 1.06, "DD-PBE0": 1.37, "HISS": 1.48, "HSE06, relaxed": 1.06}, "of_which_the_images'_correction_in_r²SCAN_eV": 0.06, "the_hole_as_it_relaxed_in_HSE06_directly,_with_that_method's_lengths_and_spins": {"atoms_with_at_least_0.1_of_the_hole's_spin": [{"atom": "O", "its_metals_(and_how_many_O_each_has)": "Zn at 1.96 Å (4 O), Zn at 2.17 Å (5 O), In at 2.21 Å (6 O)", "spin": 0.56}, {"atom": "O", "its_metals_(and_how_many_O_each_has)": "Zn at 1.91 Å (4 O), Zn at 1.97 Å (4 O), In at 2.12 Å (5 O), Zn at 2.41 Å (5 O)", "spin": 0.31, "from_the_first_Å": 2.23}], "from_the_chosen_site_Å": 0.28, "from_the_other_charges'_forms_Å": {"+2": 1.1}, "film's_change": {"furthest_move": "Zn by 0.75 Å", "move_over_0.5_Å": "1 Zn and 1 O", "bonds_broken": "1 Zn–O", "bonds_made": "1 In–O and 1 Zn–O"}, "formation_energy_eV": {"HSE06, relaxed": 1.06}}}], "between_the_charges'_forms_in_r²SCAN_Å": {"+2 and +1": 1.1}, "levels_from_the_conduction_edge_eV": {"(+2/0)": {"r²SCAN": -0.62, "HSE06": -0.79, "DD-PBE0": -1.1, "HISS": -1.18, "HSE06, relaxed": -0.82}, "(+2/+1)": {"r²SCAN": -0.6, "HSE06": -0.53, "DD-PBE0": -0.83, "HISS": -0.87, "HSE06, relaxed": -0.59}, "(+1/0)": {"r²SCAN": -0.64, "HSE06": -1.06, "DD-PBE0": -1.37, "HISS": -1.48, "HSE06, relaxed": -1.06}}, "those_levels_over_the_valence_edge_eV": {"(+2/0)": {"r²SCAN": 0.22, "HSE06": 1.14, "DD-PBE0": 1.54, "HISS": 1.63, "HSE06, relaxed": 1.16}, "(+2/+1)": {"r²SCAN": 0.24, "HSE06": 1.4, "DD-PBE0": 1.81, "HISS": 1.94, "HSE06, relaxed": 1.4}, "(+1/0)": {"r²SCAN": 0.2, "HSE06": 0.88, "DD-PBE0": 1.27, "HISS": 1.33, "HSE06, relaxed": 0.93}}, "correlation_energy_U,_the_second_electron's_level_less_the_first's_eV": {"r²SCAN": -0.04, "HSE06": -0.52, "DD-PBE0": -0.54, "HISS": -0.61, "HSE06, relaxed": -0.48}, "note_on_the_runs": "A run of rough relaxations has up to four, with the time of all and the steps of the longest.", "run_times": ["rough r²SCAN relaxations of a search, in our DFT code, 32 runs (153 atoms): 77 to 1,543 s each on 4 vCPUs (AMD EPYC, Intel Xeon).", "relaxations with a learned potential, and not DFT (153 atoms): 7 s on one shared H100.", "r²SCAN relaxation and single point, in our DFT code, 4 runs (153 atoms): 178 to 776 s each on 8 vCPUs (AMD EPYC, Intel Xeon).", "single points in HSE06, DD-PBE0, HISS, with the search for lower states, in our DFT code, 2 runs (153 atoms): 40 to 102 s each on one H100.", "HSE06 relaxation and single point, in our DFT code, 3 runs (153 atoms): 24 to 59 s each on one H100.", "r²SCAN force constants by finite differences, in our DFT code, 2 runs (153 atoms): 319 to 711 s each on 8 vCPUs (AMD EPYC, Intel Xeon).", "r²SCAN relaxation and single point, in our DFT code (153 atoms): 12 s on one H200.", "rough r²SCAN relaxations of a search, in our DFT code (153 atoms): 7 s on one H200.", "single points in HSE06, DD-PBE0, HISS, with the search for lower states, in our DFT code (153 atoms): 45 s on one H200.", "HSE06 relaxation and single point, in our DFT code (153 atoms): 32 s on one H200.", "single points in r²SCAN, HSE06, DD-PBE0, HISS, with the search for lower states, in our DFT code (153 atoms): 113 s on one H200.", "single points in HSE06, with the search for lower states, in our DFT code (153 atoms): 38 s on one H200."]}